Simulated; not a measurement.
{"defect": "a dangling bond on Ge, backed by two Si and one Ge", "passivant": "H", "place": "1.4 Å into the Si₀.₂₅Ge₀.₇₅ from interface 1, relaxed Si₀.₂₅Ge₀.₇₅(001) under SiO₂", "stack": "SiO₂ on relaxed Si₀.₂₅Ge₀.₇₅(001)", "series": ["one dangling bond's passivants (at H107, a dangling bond on Ge, backed by two Si and one Ge) in a stack of SiO₂ on relaxed Si₀.₂₅Ge₀.₇₅(001), by the passivant", "H on the dangling bonds in a stack of SiO₂ on relaxed Si₀.₂₅Ge₀.₇₅(001)", "H, at the dangling bond that H107 leaves in a stack of SiO₂ on relaxed Si₀.₇₅Ge₀.₂₅(001), and in stacks of the same bonding, by the channel's share of Ge"], "model": "The clean cell has 212 atoms and is 11.2 × 11.2 Å in the plane. It repeats 18 Å of Si₀.₂₅Ge₀.₇₅ and 12 Å of amorphous SiO₂, with no vacuum. In the plane the Si₀.₂₅Ge₀.₇₅ has r²SCAN's lattice constant (a = 5.611 Å). The alloy is ordered, but its atoms that bond to the film's anions are all Si, and those that bear H are Ge. Its band edges are those of a 16-atom cell of another order, which in r²SCAN lay within 0.06 eV (about 10% of the gap) of the mean of six random 64-atom ones. The film is one small, fully bonded network of about 2.2 g/cm³, which stands in for the glass. The channel's atoms with one, two and three bonds to O number 5, 2 and 1 at interface 1, and 4, 3 and 2 at interface 2. The cell has the bonds of a model of SiO₂ on relaxed Si₀.₅Ge₀.₅(001). That is one of 48 networks that were annealed by switching bonds under a model of springs, with four H atoms on chosen sorts of site. The learned potential PET-MAD relaxed the lowest, and r²SCAN chose among eight for a low energy, a clean gap, a small field in the channel and a usual density. The cell was aged until 47 anneals and pushes with PET-MAD proposed nothing that r²SCAN put 0.01 eV lower. r²SCAN then relaxed its atoms and its period. A real interface has many local structures, and this is only one. The alloy's order has two planes of pure Ge and two of half Ge in turn, which a trend with depth will follow.", "method": "Plane-wave PAW DFT in our DFT code, with waves that fade out about a cutoff of 510 eV and end at 561, the one k-point (¼, ¼, ¼) and 0.01 eV of Gaussian smearing. The meta-GGA r²SCAN and the screened hybrid HSE06 each relaxed all the atoms, at a fixed lattice. The learned potential PET-MAD, which knows no charge, relaxed 12 starts of the bare defect and 13 with the passivant, and proposed their forms. Rough neutral single points, and then the relaxed states' orbitals, suggested which charges could be stable with the Fermi level between about -1.6 and 2.5 eV on HSE06's scale below. No charge past ±4 was tried, nor past ±2 in a cell that differs from the clean one only by an O atom or an added H. r²SCAN relaxed the likeliest forms, and any that were built by rule, with the charge +1, 0 or −1 when bare and 0 with the passivant. In each charge that the passivated one held, it also relaxed any new form among the lowest two that another learned potential found from those forms and 32 or more distortions. HSE06 relaxed the lowest of them, and further starts. Each charge's lowest state was then solved again with a free spin and a search for lower electronic states. A charge counts only if it stays at the defect, and its periodic images are removed by this study's own solution of Komsa and Pasquarello's model for layered dielectrics. The single points are only of the charges that HSE06 holds. So small a cell can't show a shallow level. A layer's band edges are calculated apart, in the same functional on a k-mesh, and lined up by the potential at its inner atoms. They are the bulk material's, and lack a thin layer's confinement, though a monolayer's are those of the lone sheet. A crystal's have r²SCAN's shift from spin–orbit coupling, which nothing else has, and a glass's lie in the tails of its bands. No energy has vibrations or temperature.", "known_errors": "Against 10 measured activation energies of H₂'s reaction with dangling bonds and of the H's loss, with zero-point terms, HSE06 was 0.35 eV off on average (16% of their size). That missed our marks, but beat predicting no change between like cases. The others' mean misses were: HISS 0.36 eV (17%), r²SCAN 0.39 eV (18%). At the Si and Ge of a channel, its barriers counted from H₂ in the gas were on average 0.33 eV too low (21%), and its energies to free an H atom 0.48 eV too high (18%). Some of the measured barriers count from H₂ dissolved in the oxide, which could move that first error by 0.1 eV (6%) either way. Those are all in Si, SiGe, SiC or SiO₂, and no other material's, passivant's or step's energy was checked. r²SCAN's anharmonic X–H stretches were on average 2.6% from 12 measured ones, some of them on free surfaces. That failed our check, as it did no better between like cases than predicting no change. Against 10 measured levels of dangling bonds at Si and SiC under SiO₂, HSE06 was 0.58 eV off on average (28% of the gap). That failed our check, as it did no better between like cases than predicting no change. On Si its +1/0 levels were on average 0.31 eV too low (28%), and its 0/−1 levels 0.13 eV too high (12%). On SiC those of a C adatom over a second-layer C, which may not be the measured centre, were 2.01 eV too high (62%). Against 46 measured levels of main-group defects in bulk crystals, placed in the middle of such stacks' channels, HSE06 gave a value for 43, and was 0.13 eV off on average (7% of the gap). That missed our marks, but beat predicting no change between like cases. Against 24 measured levels of transition metals placed likewise, HSE06 was 0.18 eV off on average (13% of the gap). That passed our check. Against 9 measured levels in insulators, which are less surely assigned, HSE06 gave a value for 7, and was 0.54 eV off on average (8% of the insulator's calculated gap), mostly too low. That missed our marks, but beat predicting no change between like cases. Against 36 measured valence offsets at insulators, HSE06 was 0.73 eV off on average (36% of their size), mostly too low. That missed our marks, but beat predicting no change between like cases. HSE06's isotropic hyperfine couplings were a median of 22% from 9 measured ones. That missed our marks, but beat predicting no change between like cases. This stack's HSE06 barrier for electrons from Si₀.₂₅Ge₀.₇₅ into amorphous SiO₂, as a mean over its interfaces, is 0.81 eV (26%) under one laboratory's measurement. A 4×4 k-mesh moved r²SCAN's formation energies of seven defects by up to 0.03 eV (about 1%) in a stack on Si that is 12 Å wide, and a Si vacancy's by 0.18 eV (about 5%) in one of 11 Å. The search for forms had one round unless the method says two, and it can miss a lower one, above all in a glass. After one round, a harder search put some charge over 0.1 eV lower in r²SCAN in 18 of 70 random defects, by 0.55 eV on average (19% of those formation energies) and up to 1.3. After two, a third round did so in 8 of 50 others, by 0.47 eV on average (23% of those formation energies) and up to 1.0. A state with fewer than two unpaired electrons had our DFT code's light search for lower electronic states, and its standard one lowered none of 180 such states. In 139 defects, VASP's r²SCAN levels on the same structures differed by 0.02 eV on average (0.8% of the first layer's HSE06 gap). In 73 cases drawn at random, a wider search from another seed found a passivated form over 0.1 eV lower in r²SCAN for 21, by up to 3.44 eV (74% of its binding energy). In 69 cases, VASP's r²SCAN binding energy on the same structures differed by 0.03 eV on average (0.5%).", "notes": ["The passivated site is the clean stack's own, which was built round this H.", "In each charge the search preferred forms in which the passivant stays as a cap on that atom. One with other bonds can be lower.", "The lone interstitial: In HSE06's charge +1 it brings the new bonds Ge56–H213 and Si64–H213. In HSE06's charge −1 it brings the new bond Si68–H213.", "Bare: At a level outside the gap of Si₀.₂₅Ge₀.₇₅, one of the two charges would in time give its carrier to those bands. It stays at the defect here, since this thin cell's gap is wider or its own atoms hold it.", "With the passivant: No other charge was run, as no form had an orbital at the defect that could take one in that range. This cell can't show a shallow level."], "conventions": "Edges, levels and orbitals count from each functional's own valence edge of Si₀.₂₅Ge₀.₇₅, where that layer comes nearest to the bare defect, though a lone interstitial inside that layer counts from the edge at its own place. A built-in field makes that edge vary with depth, which moves any energy that changes the charge. A binding energy is what it takes to remove the passivant, and a reaction energy is negative where passivation gives energy off. An energy at an edge or at mid-gap has the Fermi level there in Si₀.₂₅Ge₀.₇₅, and each defect in its lowest held charge. Atoms keep their numbers in the clean stack, added ones follow those, and z runs across the layers. Each near atom is at its periodic image nearest the defect, so a bond may cross the cell's edge. An IAO charge is an atom's charge in our DFT code's intrinsic atomic orbitals.", "band_edges_eV": {"HSE06": {"Si₀.₂₅Ge₀.₇₅": {"valence": 0.0, "conduction": 0.83}, "amorphous SiO₂": {"valence": -4.36, "conduction": 3.12}}, "HISS": {"Si₀.₂₅Ge₀.₇₅": {"valence": 0.0, "conduction": 1.11}, "amorphous SiO₂": {"valence": -4.92, "conduction": 3.62}}, "TASK": {"Si₀.₂₅Ge₀.₇₅": {"valence": 0.0, "conduction": 0.82}, "amorphous SiO₂": {"valence": -4.1, "conduction": 4.4}}, "r²SCAN": {"Si₀.₂₅Ge₀.₇₅": {"valence": 0.0, "conduction": 0.48}, "amorphous SiO₂": {"valence": -3.72, "conduction": 2.64}}, "G₀W₀ from HSE06, in the bulk crystal, on HSE06's scale, with no like correction to the defect's levels": {"known_error": "G₀W₀'s edges aren't shown to be better than the hybrids'. It has no vertex terms or vibrations, its gap of Si is 1.41 eV, or 26% over the 1.12 measured at room temperature, and a start from r²SCAN made seven crystals' gaps 6 to 15% narrower.", "Si₀.₂₅Ge₀.₇₅": {"valence": -0.53, "conduction": 0.48}}}, "binding_energy_eV": {"against a free H atom": {"with both in charge 0": {"HSE06": 3.06, "HISS": 3.16, "r²SCAN": 3.1}, "at the valence edge": {"HSE06": 3.06, "HISS": 3.1, "r²SCAN": 3.1}, "at mid-gap": {"HSE06": 3.06, "HISS": 3.16, "r²SCAN": 3.1}, "at the conduction edge": {"HSE06": 2.74, "HISS": 2.82, "r²SCAN": 2.91}}, "against interstitial H, as found at one place 8.6 Å into the Si₀.₂₅Ge₀.₇₅": {"at the valence edge, where HSE06 gives that the charge +1": {"HSE06": 1.94, "r²SCAN": 2.06}, "at mid-gap, where HSE06 gives that the charge −1": {"HSE06": 2.22, "r²SCAN": 2.16}, "at the conduction edge, where HSE06 gives that the charge −1": {"HSE06": 1.49, "r²SCAN": 1.73}}}, "reaction_energy_at_mid-gap_eV": {"exchanging atoms with H₂ molecules": {"HSE06": -0.79, "HISS": -0.89, "r²SCAN": -0.77}}, "effect on the gap of Si₀.₂₅Ge₀.₇₅": {"bare, it has a deep level in the gap; with the passivant, it is neutral across the gap": ["HSE06", "HISS", "r²SCAN"]}, "lowest_held_charges_as_the_Fermi_level_rises_through_that_gap": {"bare": {"HSE06": ["0", "−1"], "HISS": ["+1", "0", "−1"], "TASK": ["0", "−1"], "r²SCAN": ["0", "−1"]}, "passivated": {"HSE06": ["0"], "HISS": ["0"], "r²SCAN": ["0"]}}, "charge_transition_levels_eV": {"bare": {"+1/0": {"HSE06": -0.04, "HISS": 0.05, "TASK": -0.32, "r²SCAN": -0.28}, "0/−1": {"HSE06": 0.51, "HISS": 0.78, "TASK": 0.41, "r²SCAN": 0.29}}, "passivated": "No deep level was found."}, "agreement_of_the_functionals": {"spread_of_the_binding_energy_at_mid-gap": "0.10 eV, or 3% of HSE06's binding energy", "all_give_the_reaction_with_the_elements_one_sign": true, "all_give_one_effect_on_the_gap": true}, "bare_at_mid-gap_in_HSE06": [{"charge": "0", "net_spin_moment_mu_B": 1, "atoms": [{"atom": "Ge100", "bonds_angstrom": {"Si92": 2.375, "Si97": 2.433, "Ge93": 2.45}, "bond_angles_degrees": [102.0, 108.6, 120.0], "iao_charge": -0.05, "iao_charge_in_the_clean_stack": 0.01}], "largest_move_of_a_host_atom_angstrom": {"within 5 Å": 0.08, "beyond": 0.05}, "hirshfeld_spins": {"Ge100": 0.53}, "hyperfine_couplings_MHz": [{"atom": "Ge100", "isotope": "Ge-73", "isotropic": -133.5, "principal_values": [-187.8, -106.5, -106.4]}, {"atom": "Si97", "isotope": "Si-29", "isotropic": -15.4, "principal_values": [-23.1, -11.9, -11.0]}, {"atom": "Ge83", "isotope": "Ge-73", "isotropic": -17.0, "principal_values": [-19.3, -16.0, -15.5]}, {"atom": "Ge82", "isotope": "Ge-73", "isotropic": -14.9, "principal_values": [-16.7, -14.4, -13.7]}], "localised_orbitals": [{"eV": -0.35, "spin": "up", "filling": 1.0, "share_on_the_near_atoms": 0.7, "largest_shares": {"Ge100": 0.37, "Si92": 0.06, "Ge93": 0.06}}, {"eV": 0.93, "spin": "down", "filling": 0.0, "share_on_the_near_atoms": 0.67, "largest_shares": {"Ge100": 0.34, "Si92": 0.06}}], "included_correction_for_periodic_images_eV": 0.0}], "passivated_in_HSE06": [{"charge": "0", "net_spin_moment_mu_B": 0, "atoms": [{"atom": "Ge100", "bonds_angstrom": {"H107": 1.526, "Si92": 2.371, "Si97": 2.432, "Ge93": 2.451}, "bond_angles_degrees": [102.3, 102.8, 107.8, 109.6, 113.1, 119.3], "iao_charge": 0.01, "iao_charge_in_the_clean_stack": 0.01}, {"atom": "H107", "bonds_angstrom": {"Ge100": 1.526}, "iao_charge": -0.03, "iao_charge_in_the_clean_stack": -0.03}], "distances_across_the_defect_angstrom": {"Ge100–H107": 1.53}, "largest_move_of_a_host_atom_angstrom": {"within 5 Å": 0.0, "beyond": 0.0}, "included_correction_for_periodic_images_eV": 0.0, "near_atoms_angstrom": {"Ge100": [-0.1, 0.18, -0.74], "H107": [0.1, -0.18, 0.74], "Si97": [-1.83, 1.89, -0.64], "Si92": [-1.21, -1.6, -1.84], "Ge93": [1.89, 1.17, -1.77], "O195": [-2.01, 1.85, 1.01], "O183": [0.49, 2.63, 1.2], "O156": [1.34, -0.51, 2.72], "O201": [2.62, -1.66, 0.7], "Si117": [-0.94, 2.62, 1.95], "Si123": [2.79, -1.04, 2.19], "Si99": [-3.04, -2.36, -0.5], "O182": [-2.86, -2.49, 1.15], "O165": [-0.68, 2.03, 3.41], "Ge82": [0.47, 2.63, -3.18], "Ge83": [-2.48, -0.24, -3.34], "Si124": [0.56, -1.2, 3.97], "O185": [0.11, -2.68, 3.52], "O203": [-0.73, -0.36, 4.43]}}], "hydrogen's_vibrations_in_r²SCAN": {"charge": "0", "stretches_with_only_that_bond's_atoms_moving_per_cm": [{"bond": "Ge100–H107", "length_angstrom": 1.526, "with_H": {"harmonic": 2142, "anharmonic_fundamental": 2081}, "with_D": {"harmonic": 1525, "anharmonic_fundamental": 1494}}], "harmonic_modes_of_its_H_with_all_other_atoms_held_per_cm": [606, 620, 2128], "their_zero_point_energy_eV": {"H": 0.208, "D": 0.147}}, "run_times": ["r²SCAN relaxation in our DFT code, 46 runs (211 to 213 atoms): 52 to 1,174 s each on 16 vCPUs (AMD EPYC, AMD EPYC 9755, Intel Xeon, Intel Xeon 6975P-C, Intel Xeon Platinum 8488C).", "search of the defect's forms with the learned potential PET-MAD, 4 runs (211 to 213 atoms): 108 to 329 s each on 16 vCPUs (AMD EPYC, Intel Xeon).", "r²SCAN single point with a search for lower states in our DFT code, 8 runs (211 to 213 atoms): 116 to 776 s each on 16 vCPUs (AMD EPYC, Intel Xeon).", "r²SCAN rough single points on the proposed forms in our DFT code, 11 runs (211 to 213 atoms): 26 to 217 s each on 16 vCPUs (AMD EPYC, AMD EPYC 9R45, Intel Xeon, Intel Xeon 6975P-C).", "HSE06 relaxation in our DFT code, 4 runs (212 to 213 atoms): 267 to 476 s each on 16 vCPUs (AMD EPYC, Intel Xeon).", "HSE06 single point with a search for lower states in our DFT code, 5 runs (211 to 212 atoms): 37 to 40 s each on one H200.", "HSE06 relaxation in our DFT code, 4 runs (211 to 212 atoms): 16 to 20 s each on one H200.", "HISS single point with a search for lower states in our DFT code, 3 runs (211 atoms): 56 to 77 s each on one H200.", "HISS single point with a search for lower states in our DFT code, 2 runs (212 atoms): 58 to 64 s each on one H100.", "TASK single point with a search for lower states in our DFT code, 4 runs (211 to 212 atoms): 139 to 318 s each on 16 vCPUs (AMD EPYC).", "relaxations with a learned potential, and not DFT, 7 runs (212 to 213 atoms): 3 to 12 s each on one shared H100.", "r²SCAN displacements of hydrogen in our DFT code (212 atoms): 318 s on 16 vCPUs (AMD EPYC).", "HSE06 relaxation in our DFT code, 3 runs (213 atoms): 522 to 604 s each on 32 vCPUs (Intel Xeon).", "HSE06 single point with a search for lower states in our DFT code, 3 runs (213 atoms): 597 to 762 s each on 32 vCPUs (AMD EPYC, Intel Xeon)."]}